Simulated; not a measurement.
{"formula": "Y3Co2Pd", "space_group": "P4/mmm", "property": "relaxed structure and formation energy", "method": {"name": "r²SCAN", "program": "dft", "known_error": "On magnetic metals in our tests, it missed measured formation enthalpies by 0.08 eV per atom and volumes by 2% on average. Its competing phases and elements may have used any of our builds. Put on one zero, their energies agreed within 0.13 meV per atom in nine of ten, but about one magnetic run in fifty ended in another state."}, "notes": ["A learned potential took the relaxation's first steps, and DFT finished it. No distortion of lower symmetry was looked for, except any that an order of spins or orbitals brings, so the crystal may be unstable against one.", "The hull is built from a list of measured and predicted phases of these elements, in the same method. Most of those were relaxed by a learned potential and then loosely by DFT, which in a few left the potential's cell as it was.", "In our tests the cohesive energies of 22 transition metals missed by 0.4 eV per atom on average, and a compound carries its elements' errors in proportion.", "The states at the Fermi level are averaged over about 0.1 eV.", "A label such as Y1 counts that element's sites, in the structure's order.", "The formation energy is relative to hcp Y (ferromagnetic in r²SCAN, unlike the real metal; the moments lower that metal by about 40 meV per Y atom), ferromagnetic fcc Co (lower in r²SCAN than its usual form) and fcc Pd (ferromagnetic in r²SCAN, unlike the real metal; the moments lower that metal by about 10 meV per Pd atom).", "Our list of phases has no other structure of this formula, so none was compared.", "r²SCAN puts the magnetic metals Cr, Fe and Co too low in energy beside many of their compounds, so one that has been made can seem unstable, most of all where that element is among its competing phases. In our tests, the formation energies of CoSb, Co₂P, Zr₂Co, HfCo₂, FeGe, FeSi and Cr₃Si lay about 0.1 to 0.2 eV per atom above measured ones, but those of Pt's alloys with Cr or Fe (CrPt₃, FePt, FePt₃ and Fe₃Pt) lay about as far below.", "r²SCAN can give a metal moments that are too large, or that the real one lacks, and can choose the wrong order."], "values": {"formation_energy_eV_per_atom": -0.377, "energy_above_hull_meV_per_atom": 7, "cohesive_energy_eV_per_atom": 4.7, "band_gap_eV": 0.0, "states_at_fermi_level_per_eV_per_atom": 0.39, "unenhanced_sommerfeld_coefficient_mJ_per_K2_per_mol_of_atoms": 0.93, "density_g_per_cm3": 6.75, "volume_Å3_per_atom": 20.14, "magnetic_order": "ferromagnetic", "kind_of_order_is_decided_in_this_method": true, "net_moment_μB_per_formula_unit": 1.17, "dimensions_of_bonding": 3, "is_polar": false, "nearest_neighbours_Å": {"Y–Co": 2.91, "Y–Pd": 3.01}, "neighbours": {"Y1": "8 Co at 2.98 Å and 6 Y (2 at 3.34 and 4 at 3.43 Å)", "Y2": "4 Co at 2.91 Å, 4 Pd at 3.01 Å and 6 Y (1 at 3.34, 4 at 3.43 and 1 at 3.57 Å)", "Co": "8 Y (4 at 2.91 and 4 at 2.98 Å) and 1 Pd at 3.40 Å", "Pd": "8 Y at 3.01 Å, 2 Co at 3.40 Å and 4 Pd at 3.43 Å"}, "shortest_distances_of_other_pairs_Å": {"Co–Co": 3.43}, "lowest_mixture_of_other_formulas": [{"formula": "YCo", "space_group": "R-3m", "share_of_atoms": 0.667, "formation_energy_eV_per_atom": -0.116, "structure_is_from": "the Materials Project"}, {"formula": "YPd", "space_group": "Cmcm", "share_of_atoms": 0.333, "formation_energy_eV_per_atom": -0.921, "structure_is_from": "the Materials Project"}], "energy_above_that_mixture_meV_per_atom": 7}, "structure": {"cell": {"a": 3.434, "c": 10.248}, "sites": [["Y", "1a", 0, 0, 0], ["Y", "2g", 0, 0, 0.3257], ["Co", "2h", 0.5, 0.5, 0.1684], ["Pd", "1d", 0.5, 0.5, 0.5]], "relaxed_in": "r²SCAN", "before_relaxation": {"source": "a calculated one from the Alexandria database", "space_group": "P4/mmm", "cell": {"a": 3.4, "c": 10.336}, "sites": [["Y", "1a", 0, 0, 0], ["Y", "2g", 0, 0, 0.3231], ["Co", "2h", 0.5, 0.5, 0.1655], ["Pd", "1d", 0.5, 0.5, 0.5]]}}, "run_times": {"relaxation_and_ground_state": ["The learned potential PET-OMat, first guess at the structure, which DFT may not use (6 atoms): 9 s on 4 vCPUs (AMD EPYC).", "r²SCAN single point, 13 runs: from 7 s (6 atoms, 100 k-points, spin-polarised) to 28 s (12 atoms, 196 k-points, spin-polarised, light settings) on 4 vCPUs (AMD EPYC), summing to 3.6 min.", "r²SCAN single point, 6 runs (spin-polarised): from 7 s (12 atoms, 192 k-points, light settings) to 19 s (12 atoms, 400 k-points) on 16 vCPUs (AMD EPYC), summing to 74 s.", "r²SCAN relaxation, 3 runs (spin-polarised): from 10 s (6 atoms, 324 k-points, 6 steps) to 25 s (12 atoms, 162 k-points, 5 steps) on 16 vCPUs (AMD EPYC), summing to 58 s.", "r²SCAN single point with band energies (6 atoms, 726 k-points, bands at 196 k-points, spin-polarised): 10 s on 16 vCPUs (AMD EPYC).", "Together these used 53 vCPU-minutes."]}}